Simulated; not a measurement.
{"series": "H between the atoms in GaN, at each charge, as a scatterer of heat", "what_changes": "the charge", "about": "These values are gathered from the members' own records, and the series may have further members that aren't given here. A pair of members is compared in the methods that have both. The methods disagree on it if two put it in opposite orders, each by more than any stated margin, and it's otherwise too close to tell if one is within that margin. Signs are counted likewise. A percentage is null where the mean size is within the margin. Agreement between methods doesn't show that they're right.", "quantities": [{"quantity": "the thermal resistivity that 1e20 defects per cm³ add at 300 K, in m K/kW", "methods_and_checks": ["Each value is from VASP's force constants in that method, our T-matrix for one defect, and phono3py's Boltzmann equation, with our own sum over the three lowest branches. HSE06 and PBEsol take part of their force constants from r²SCAN, so the three aren't independent. Scattering by free carriers is left out, and for dopants that give them the measured added resistivity is typically four times r²SCAN's. For other impurities r²SCAN's is typically off by a factor of 1.6, either way. Both missed our pass mark of 1.5. Defects nearly always lower the conductivity, so the tally of signs says little here."], "members": [{"member": "a charge of +1", "note": "It's rough in every method, for a reason that its own record gives.", "r²SCAN": 6.1, "HSE06": 6.21, "PBEsol": 7.09}, {"member": "a charge of −1", "r²SCAN": 2.23, "HSE06": 2.2, "PBEsol": 2.26}], "agreement": {"all methods": {"on_each_member's_sign": {"agree": 2, "disagree": 0}, "on_each_pair's_order": {"agree": 1, "disagree": 0}}, "HSE06 against r²SCAN": {"on_each_member's_sign": {"agree": 2, "disagree": 0}, "on_each_pair's_order": {"agree": 1, "disagree": 0}, "mean_difference": 0.04, "mean_absolute_difference_as_percent_of_the_mean_size": 1.7, "mean_absolute_difference_in_changes_between_members_as_percent_of_their_mean_size": 3.6}, "PBEsol against r²SCAN": {"on_each_member's_sign": {"agree": 2, "disagree": 0}, "on_each_pair's_order": {"agree": 1, "disagree": 0}, "mean_difference": 0.51, "mean_absolute_difference_as_percent_of_the_mean_size": 12.2, "mean_absolute_difference_in_changes_between_members_as_percent_of_their_mean_size": 24.8}}}, {"quantity": "the fall in the conductivity, as a mean over directions, at 300 K with 1e20 defects per cm³, in per cent", "methods_and_checks": ["Each value is from VASP's force constants in that method, our T-matrix for one defect, and phono3py's Boltzmann equation, with our own sum over the three lowest branches. HSE06 and PBEsol take part of their force constants from r²SCAN, so the three aren't independent. Scattering by free carriers is left out, and for dopants that give them the measured added resistivity is typically four times r²SCAN's. For other impurities r²SCAN's is typically off by a factor of 1.6, either way. Both missed our pass mark of 1.5. Defects nearly always lower the conductivity, so the tally of signs says little here."], "members": [{"member": "a charge of +1", "note": "It's rough in every method, for a reason that its own record gives.", "r²SCAN": 59.0, "HSE06": 59.3, "PBEsol": 61.0}, {"member": "a charge of −1", "r²SCAN": 34.5, "HSE06": 34.0, "PBEsol": 33.2}], "agreement": {"margin": 1.0, "all methods": {"on_each_member's_sign": {"agree": 2, "disagree": 0}, "on_each_pair's_order": {"agree": 1, "disagree": 0}}, "HSE06 against r²SCAN": {"on_each_member's_sign": {"agree": 2, "disagree": 0}, "on_each_pair's_order": {"agree": 1, "disagree": 0}, "mean_difference": -0.1, "mean_absolute_difference_as_percent_of_the_mean_size": 0.9, "mean_absolute_difference_in_changes_between_members_as_percent_of_their_mean_size": 3.3}, "PBEsol against r²SCAN": {"on_each_member's_sign": {"agree": 2, "disagree": 0}, "on_each_pair's_order": {"agree": 1, "disagree": 0}, "mean_difference": 0.35, "mean_absolute_difference_as_percent_of_the_mean_size": 3.5, "mean_absolute_difference_in_changes_between_members_as_percent_of_their_mean_size": 13.5}}}]}